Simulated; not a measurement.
{"formula": "NaTl2RhCl6", "space_group": "Fm-3m", "property": "electric field gradients and quadrupole couplings", "method": {"name": "r²SCAN+rVV10", "program": "dft", "known_error": "In our tests on 74 crystals, 83 quadrupole couplings of various elements lay typically 10% from the measured ones, and within 25% four times in five, though small ones can be far off."}, "notes": ["The gradients are for atoms at rest. Vzz is the tensor's principal value of largest size. A coupling is the size of eQVzz/h, for the isotope's tabulated quadrupole moment Q (Stone, IAEA, INDC(NDS)-0833, 2021).", "Spin–orbit coupling is left out, which can move the gradients at and beside Tl. In our tests it moved some heavy elements' by next to nothing, and Bi's in Bi₂Se₃ by over half.", "The remaining notes are on the crystal's structure and ground state.", "In our tests on compounds of Rh, Ir, Pd, Pt or Au with oxygen or a halogen, the gap in r²SCAN+rVV10 was typically 30 to 50% narrower than HSE06's, which may itself be too wide."], "structure": {"cell": {"a": 9.951}, "sites": [["Na", "4a", 0, 0, 0], ["Tl", "8c", 0.25, 0.25, 0.25], ["Rh", "4b", 0.5, 0.5, 0.5], ["Cl", "24e", 0.2655, 0, 0]], "relaxed_in": "r²SCAN+rVV10", "starting_structure": "a calculated one from the Alexandria database"}, "values": {"sites": {"Na": {"Vzz_1e21_V_per_m2": 0.0}, "Tl": {"Vzz_1e21_V_per_m2": 0.0}, "Rh": {"Vzz_1e21_V_per_m2": 0.0}, "Cl": {"Vzz_1e21_V_per_m2": 17.9, "asymmetry": 0.0, "Vzz_axis": "along ⟨100⟩ (towards a neighbouring Rh)", "isotope": "35Cl", "quadrupole_coupling_size_MHz": 35.4, "highest_NQR_line_MHz": 17.7}}}, "ground_state": {"method": "r²SCAN+rVV10", "program": "dft", "energy_above_hull_meV_per_atom": 27, "magnetic_order": "none"}, "notes_on_the_results": {"notes": ["Among the atoms of Cl, Vzz lies along 3 different directions.", "By Löwdin's projections, Cl's p orbital along the axis of Vzz holds 1.63 electrons, and the two across it 1.91 each on average. These counts move charge from anions to cations, so they compare only between sites with like neighbours, and to about 0.03 electron. In our tests such counts followed large changes of a gradient, but not always those of about 10%."]}, "run_times": {"this_property": ["r²SCAN+rVV10 single point with electric field gradients (10 atoms, 6×6×6 k-mesh): 17 s on 4 vCPUs (Intel Xeon).", "r²SCAN+rVV10 single point (10 atoms, 6×6×6 k-mesh): 21 s on 4 vCPUs (Intel Xeon).", "Together these used 2.5 vCPU-minutes."]}}